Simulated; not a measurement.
{"formula": "C6H4N2O7U", "space_group": "C2", "property": "refractive index and optical absorption", "method": {"name": "r²SCAN+rVV10 by independent particles, moved to HSE06's gap, without excitons, local fields, phonons or spin–orbit coupling", "program": "dft", "known_error": "In our tests on 54 crystals with direct gaps over 1.2 eV, it missed the refractive index measured below the gap by 3% on average, while Abbe numbers were about a quarter too high, and absorption near the edge was often only half the measured."}, "notes": ["The onsets share the error of HSE06's gap.", "Coordinates of k are in the reciprocal axes of the conventional cell.", "The remaining notes are on the crystal's structure and ground state.", "Another structure of this formula may hold other molecules, as an isomer does, and then isn't a form of the same compound.", "Where empty 5f levels set the gap, that in r²SCAN+rVV10 can be far narrower than a hybrid functional's, and we haven't tested it against measurement.", "With spin–orbit coupling a gap in r²SCAN+rVV10 is usually too narrow, so it needn't be nearer the real one than the gap without."], "caution": "Some of these results are doubtful; see the notes after them.", "structure": {"cell": {"a": 9.095, "b": 11.585, "c": 9.787, "beta": 102.59}, "sites": [["U", "4c", 0.2278, -0.001, 0.3372], ["C", "4c", 0.1699, 0.7157, 0.8358], ["C", "4c", 0.1817, 0.7729, 0.5308], ["C", "4c", 0.2016, 0.5405, 0.2881], ["C", "4c", 0.2077, 0.5151, 0.1501], ["C", "4c", 0.2172, 0.8311, 0.7866], ["C", "4c", 0.223, 0.8565, 0.6487], ["O", "4c", 0.0433, 0.0453, 0.342], ["O", "4c", 0.0507, 0.7121, 0.8764], ["O", "4c", 0.0873, 0.4499, 0.66], ["O", "4c", 0.1392, 0.8881, 0.1297], ["O", "4c", 0.1626, 0.8134, 0.409], ["O", "4c", 0.1646, 0.6681, 0.5555], ["O", "4c", 0.2384, 0.1321, 0.1609], ["N", "4c", 0.2407, 0.4623, 0.3885], ["N", "4c", 0.2474, 0.9125, 0.8859], ["H", "4c", 0.0683, 0.8223, 0.1229], ["H", "4c", 0.1809, 0.8928, 0.0443], ["H", "4c", 0.1672, 0.6249, 0.3166], ["H", "4c", 0.1774, 0.5794, 0.0682]], "relaxed_in": "r²SCAN+rVV10", "starting_structure": "a measured one from the Crystallography Open Database"}, "values": {"refractive_index_at_long_wavelengths": 1.71, "electronic_permittivity": 2.92, "refractive_index_at_589_nm": 1.74, "refractive_index_at_589_nm_by_polarisation": {"at 30° from a": 1.63, "at 17° from c": 1.77, "along b": 1.82}, "birefringence_at_long_wavelengths": 0.163, "birefringence_at_589_nm": 0.187, "abbe_number": 27, "onset_of_direct_absorption_at_1_per_μm_eV": 4.21, "onset_above_band_gap_eV": 0.05, "onset_of_direct_absorption_at_10_per_μm_eV": 4.97, "direct_absorption_at_589_nm_per_μm": 0, "efficiency_of_an_ideal_solar_cell_0.5_μm_thick_by_direct_absorption_percent": 0.0}, "ground_state": {"method": "r²SCAN+rVV10", "program": "dft", "energy_above_hull_meV_per_atom": 192, "magnetic_order": "none"}, "notes_on_the_results": {"notes": ["Every transition is moved up by 1.62 eV, which makes the least direct gap 4.16 eV, as in HSE06. That is also its band gap.", "The transition across r²SCAN+rVV10's least direct gap, at a point near k = (0.61, 0, −0.39), is forbidden or nearly so: its Kane energy 2|p|²/m is under 0.01 eV. No transition at that point up to 3.0 eV higher has a mean Kane energy of 1 eV.", "Some polarisation reaches 1 per μm at 4.17 eV, and at 4.30 eV all of them do, a spread of 0.12 eV. The first polarisation lies along b and the last at 13° from a, 90° apart.", "Up to 11 eV, the mean ε₂, smoothed, has 5 peaks, of which the lowest in energy and the most prominent are 0.48 at 4.5 eV, 2.4 at 5.1 eV, 2.8 at 5.9 eV and 2.2 at 9.1 eV.", "Local fields would lower the index and the absorption most for light polarised perpendicular to its chains. With an empty 5f shell, the real absorption can begin far under HSE06's gap. UO₃'s begins about 1 eV under it (Wei et al., Chem. Sci. 16, 6744, 2025), and uranyl salts absorb from 2.5 eV (Skrodzki et al., Sci. Rep. 8, 11629, 2018), though our HSE06 gives UO₂F₂ a gap of 5.0 eV. If p, d or f levels of uranium form a band edge, spin–orbit coupling mixes them, which can brighten a weak or forbidden transition, though not one that parity forbids, and can shrink the spread between polarisations. r²SCAN+rVV10 misplaces the f levels of uranium, so the transitions from or to them are unreliable.", "Spin–orbit coupling, which is left out, narrows the least direct gap by 0.16 eV, and may move the onsets by as much.", "A uranyl group also absorbs light from about 2.5 eV (Skrodzki et al., 2018, Sci. Rep. 8, 11629), by an excitation within the group, which a band gap leaves out.", "The remaining notes are on the crystal's structure and ground state.", "Another structure of this formula, a measured one (COD 4503522) in space group P2_12_12_1, lies 25 meV per atom below the crystal."]}, "run_times": {"this_property": ["HSE06 single point with band energies (40 atoms, 18 k-points, bands at 7 k-points): 5.5 min on 16 vCPUs (AMD EPYC).", "r²SCAN+rVV10 single point with independent-particle optics, 2 runs (40 atoms, 36 k-points): 61 s (1 k-point for the optics, 85 empty bands) and 5.5 min (136 empty bands) on 16 vCPUs (AMD EPYC).", "Together these used 3.2 vCPU-hours."]}}